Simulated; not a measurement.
{"formula": "Ag2BeSnSe4", "space_group": "I-4", "property": "point defect", "of": {"defect": "Li on Be's site"}, "method": {"name": "r²SCAN+rVV10 supercell at one k-point, searched from several starting structures in PBEsol, corrected for its size, and set against HSE06's band edges", "program": "VASP 6.6.1, with our DFT code for the band edges and the permittivity, and pydefect 0.10.1 for the correction", "known_error": "Twenty-four acceptors' levels were 0.26 eV from measured ones on average, and mostly too deep; formation energies were 0.5 eV off for Schottky and Frenkel pairs, nearly all in halides, and a like calculation of neutral oxygen vacancies was 0.8 eV off."}, "notes": ["Charges from +1 to −1 were calculated, in a supercell of 48 atoms whose images lie 10.9 Å apart. There, at one mean-value k-point, away from Γ, VASP relaxed seven defect structures with PBEsol, and then, with r²SCAN+rVV10, the best at each charge that the defect held. A relaxation stops, often at its first step in the second functional, once it is predicted to gain under 4 meV more in the first or 8 meV in the second, and that gain is counted. One that runs out of steps may have up to 50 meV left. The size correction (after Kumagai and Oba) uses a static permittivity of 10.9 to 11.1 by axis.", "Only the nearest neighbours are listed, so longer bonds may be left out.", "The remaining notes are on the crystal's structure and ground state.", "r²SCAN+rVV10 puts Cu's and Ag's filled d levels too high, so such a compound's gap is typically 0.6 to 1.1 eV too narrow, and can close."], "caution": "Some of these results are doubtful; see the notes after them.", "structure": {"cell": {"a": 5.965, "c": 10.844}, "sites": [["Ag", "2a", 0, 0, 0], ["Ag", "2c", 0, 0.5, 0.25], ["Be", "2b", 0, 0, 0.5], ["Sn", "2d", 0, 0.5, 0.75], ["Se", "8g", 0.2159, 0.227, 0.6127]], "relaxed_in": "r²SCAN+rVV10", "starting_structure": "a calculated one from the Alexandria database"}, "values": {"host_band_gap_eV": 1.43, "stable_charges": [0, -1], "transition_levels": [{"charges": "0/-1", "above_valence_band_eV": 0.06, "below_conduction_band_eV": 1.37, "kind": "shallow acceptor"}], "formation_energy_with_fermi_level_at_valence_band_top_eV": {"0": 0.96, "-1": 1.02}, "formation_energy_with_fermi_level_in_mid_gap_eV": 0.31, "growth_for_these_energies": {"favours_the_defect": "most", "chemical_potentials_from_elements_at_0_K_eV": {"Li": -2.19, "Be": -1.84}, "in_equilibrium_with": ["the phases into which the crystal would decompose, in its place", "solid SnSe₂ from the Materials Project", "solid Ag₈SnSe₆ from the Materials Project", "solid AgSe₂ (structure by analogy)", "solid Li₂BeSnSe₄ from Alexandria"]}}, "ground_state": {"method": "r²SCAN+rVV10", "program": "our DFT code", "energy_above_hull_meV_per_atom": 15, "magnetic_order": "none"}, "notes_on_the_results": {"notes": ["Aligned by the mean electrostatic potential, HSE06's valence-band top lies 0.36 eV below r²SCAN+rVV10's, and its conduction-band bottom 0.22 eV above r²SCAN+rVV10's, whose gap is 0.85 eV with the supercell's settings. These values leave out spin–orbit coupling, which narrows the ground state's gap by 0.04 eV. Unless it is said below, a deep level stays put while those edges move, so its depth changes by that edge's shift.", "The level (0/−1) is shallow: no deeper state of its hole was found by a search that began in PBEsol, and a hydrogen-like model with a calculated band mass of 0.56 free-electron masses binds it by roughly 0.063 eV.", "At a charge of −1, it has 4 Se at 2.43 Å, where Be had 4 Se at 2.23 Å.", "These energies put the crystal 15 meV per atom above its competing phases of other formulas, which is within the functional's error, so it is taken as level with them, which narrows the chemical potentials' range or fixes them.", "With the Fermi level at the valence-band top, the formation energy is 1.14 eV at a charge of +1. By these runs that charge is never stable, and in a larger cell the defect may not keep it.", "With the Fermi level less than 0.41 eV below the conduction-band bottom its energy is below zero, so it would form until it had pushed the Fermi level back."]}, "run_times": {"this_property": ["Our DFT code, r²SCAN single point, 2 runs (8 atoms): 10 s (4×4×4 k-mesh) and 19 s (200 k-points) on 4 vCPUs (AMD EPYC).", "Our DFT code, r²SCAN single point with band energies, 3 runs (8 atoms): from 12 s (5×5×5 k-mesh, bands at 4 k-points) to 32 s (128 k-points, bands at 97 k-points) on 4 vCPUs (AMD EPYC), summing to 59 s.", "Our DFT code, HSE06 single point with band energies (8 atoms, 75 k-points, bands at 2 k-points): 68 s on 16 vCPUs (AMD EPYC).", "Our DFT code, r²SCAN DFPT Γ-point phonons, permittivity and Born charges with their ground state (8 atoms, 128 k-points, 9×9×9 k-mesh for the density and further k-points of its own for the field's response): 1.9 min on 16 vCPUs (AMD EPYC).", "pydefect, finite-size charge corrections, 7 runs: 2 to 3 s each on 4 vCPUs (AMD EPYC), summing to 16 s.", "Its runs, timed or not, include those on the perfect crystal, and any on an element, but not those behind its hull of competing phases."]}}